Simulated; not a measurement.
{"material": "amorphous Si₀.₆Nb₀.₄O₁.₆N₀.₄ on GaN", "family": "amorphous insulators on GaN and silicon carbide", "design": {"channel": "GaN", "host": "Si", "guest": "Nb", "share": 0.4, "nitrogen": 0.2}, "what": "one cell of amorphous Si₀.₆Nb₀.₄O₁.₆N₀.₄", "formula": "Nb15N15O59Si22", "method": "Quenched from the melt with the learned potential PET-MAD, which also gave the vibrations, and relaxed with its cell in r²SCAN (our DFT code). The gap with vibrations is from one snapshot, so its difference from the gap at rest is noisy. A gap is at Γ. It passes over one filled level for every 20 anions, and up to as many empty ones that are spread over fewer than ten atoms. The optical permittivity is from r²SCAN in VASP.", "check_against_measurements": {"summary": "Barriers for holes were compared with 18 photoemission values from three groups, mostly of simple oxides on GaN. A change of insulator within one group's values was 0.63 eV off, against 1.03 eV for predicting no change, but among the metal oxides alone it was hardly better than predicting no change. Barriers for electrons failed the same check (1.6 eV off, no better than no change), and oxynitrides, the interface's own dipole and the other properties are unchecked.", "properties": {"barrier for holes": {"bar": "missed, with an error in a change of 0.63 eV, where 0.5 was allowed and predicting no change gives 1.03", "least_change_taken_as_resolved": "0.65 eV"}}, "failed": {"barrier for electrons": "an error in a change of 1.63 eV, against a bar of 0.50 and 1.60 for predicting no change"}}, "known_limit": "Against 12 measured cases on GaN and SiC, ten of this method's conduction edges were within about 0.8 eV, as often high as low. MgO's was about 3 eV too low, and that of an oxide of Al and Ti 1.5 eV too high. So a change in the barrier for electrons between insulators was no better than predicting none.", "caveats": ["By our own rule, a cell is partly crystallised if its cations' strongest Bragg peak is over half a perfect crystal's. Glassy ones have 0.15 to 0.4 of it, and some lie between.", "The hybrid's gaps of these glasses can miss those of real films by about 2 eV either way. Silica's is 9.9 eV against a measured 8.9 (Afanas'ev and Stesmans, 2000), and MgO's barriers on GaN are 2.3 eV for holes and 0.1 for electrons, against a measured 1.2 and 2.8 (Supardan and colleagues, 2019)."], "quench_ps": 13.8, "partly_crystallised": false, "density_g_cm3": 2.62, "optical_permittivity_zz": 2.644, "gap_ev": {"r2scan": 3.296, "hse06": 4.207, "dielectric_dependent_pbe0": 6.043, "dielectric_dependent_pbe0_with_vibrations": 5.834}, "cations": {"Nb": {"anions_around": 4.933, "median_bond_angstrom": 1.926}, "Si": {"anions_around": 3.955, "median_bond_angstrom": 1.639}}, "largest_force_left_ev_angstrom": 0.034, "structure_from_learned_potential": {"lattice_angstrom": [[12.547, 0.0, 0.0], [0.0, 12.547, 0.0], [0.0, 0.0, 12.547]], "sites_fractional": [["Nb", 0.2488, 0.3309, 0.2265], ["O", 0.0076, 0.5541, 0.1392], ["Si", 0.2165, 0.5044, 0.0178], ["O", 0.8791, 0.1084, 0.3425], ["O", 0.1472, 0.8497, 0.5912], ["Nb", 0.5548, 0.5764, 0.3137], ["Nb", 0.569, 0.2692, 0.8564], ["O", 0.8154, 0.9875, 0.8263], ["O", 0.2909, 0.9885, 0.4515], ["N", 0.262, 0.1926, 0.1594], ["O", 0.8062, 0.5328, 0.8973], ["Si", 0.518, 0.1765, 0.4363], ["Si", 0.1016, 0.0519, 0.9509], ["O", 0.7698, 0.8082, 0.6218], ["O", 0.9618, 0.6596, 0.9576], ["N", 0.7592, 0.229, 0.5989], ["O", 0.3154, 0.9777, 0.2511], ["O", 0.6594, 0.369, 0.8994], ["O", 0.0208, 0.9807, 0.439], ["Nb", 0.5471, 0.3871, 0.173], ["O", 0.1514, 0.2483, 0.7426], ["N", 0.5144, 0.1392, 0.5655], ["Nb", 0.2051, 0.0638, 0.1909], ["Si", 0.7806, 0.3488, 0.1429], ["O", 0.4396, 0.3802, 0.8365], ["O", 0.8954, 0.3145, 0.8092], ["O", 0.11, 0.528, 0.5856], ["O", 0.858, 0.4436, 0.6062], ["O", 0.1107, 0.4288, 0.9797], ["O", 0.9694, 0.7191, 0.6135], ["Si", 0.9444, 0.8185, 0.1809], ["Si", 0.4456, 0.2207, 0.6518], ["O", 0.6742, 0.8653, 0.4326], ["O", 0.0879, 0.0887, 0.2834], ["O", 0.1356, 0.7087, 0.7399], ["Si", 0.8751, 0.7762, 0.6852], ["Nb", 0.1532, 0.9786, 0.5137], ["O", 0.6234, 0.4443, 0.3057], ["Si", 0.944, 0.9823, 0.8035], ["N", 0.6604, 0.1426, 0.8104], ["N", 0.8213, 0.1523, 0.9611], ["N", 0.9474, 0.9269, 0.2421], ["Si", 0.9796, 0.0237, 0.3236], ["Nb", 0.1201, 0.556, 0.7172], ["O", 0.8251, 0.3073, 0.2612], ["O", 0.8443, 0.6995, 0.7846], ["Nb", 0.873, 0.3169, 0.6552], ["Si", 0.7374, 0.0677, 0.8957], ["Si", 0.7145, 0.7361, 0.1528], ["Si", 0.55, 0.8171, 0.4447], ["O", 0.9862, 0.5372, 0.7885], ["Nb", 0.9223, 0.2488, 0.9423], ["N", 0.6528, 0.008, 0.9853], ["O", 0.6647, 0.6702, 0.2492], ["Si", 0.6585, 0.9824, 0.1212], ["Si", 0.4042, 0.3816, 0.3744], ["Nb", 0.0411, 0.4087, 0.1173], ["O", 0.1445, 0.0078, 0.0669], ["Si", 0.3839, 0.9871, 0.3614], ["O", 0.5332, 0.6952, 0.4129], ["N", 0.2252, 0.4493, 0.14], ["O", 0.0847, 0.3256, 0.2305], ["O", 0.5567, 0.8373, 0.576], ["O", 0.7008, 0.0012, 0.6039], ["N", 0.9012, 0.3453, 0.0707], ["O", 0.0428, 0.7618, 0.1226], ["O", 0.1642, 0.6246, 0.0166], ["N", 0.3884, 0.164, 0.7617], ["O", 0.4753, 0.2982, 0.4418], ["N", 0.7102, 0.4576, 0.1029], ["O", 0.2815, 0.2641, 0.9147], ["O", 0.3278, 0.5138, 0.9558], ["O", 0.4169, 0.0064, 0.9619], ["Si", 0.5243, 0.057, 0.0096], ["N", 0.1458, 0.084, 0.6058], ["O", 0.4467, 0.1, 0.3613], ["Si", 0.0647, 0.7919, 0.6696], ["O", 0.0006, 0.247, 0.6065], ["O", 0.5383, 0.551, 0.9255], ["O", 0.0525, 0.1731, 0.9693], ["O", 0.9863, 0.0973, 0.7535], ["O", 0.4987, 0.5433, 0.1815], ["O", 0.3546, 0.3115, 0.6323], ["O", 0.6711, 0.2688, 0.1579], ["O", 0.4846, 0.3886, 0.0354], ["O", 0.5357, 0.0267, 0.1376], ["O", 0.6397, 0.1757, 0.3805], ["O", 0.5126, 0.1824, 0.9738], ["O", 0.2284, 0.4605, 0.7689], ["Nb", 0.7558, 0.1733, 0.2874], ["Si", 0.0437, 0.6503, 0.0558], ["O", 0.736, 0.0595, 0.1922], ["N", 0.4236, 0.341, 0.2418], ["O", 0.8446, 0.7425, 0.1656], ["N", 0.9667, 0.8732, 0.7268], ["Nb", 0.2814, 0.317, 0.7725], ["O", 0.0041, 0.9724, 0.9182], ["Si", 0.9017, 0.6078, 0.8545], ["Nb", 0.3292, 0.1168, 0.8911], ["Si", 0.6809, 0.8813, 0.5641], ["Nb", 0.6822, 0.5349, 0.9808], ["N", 0.2023, 0.0509, 0.8644], ["O", 0.4383, 0.5033, 0.3939], ["O", 0.6928, 0.6761, 0.0394], ["O", 0.5575, 0.2781, 0.6992], ["Nb", 0.6585, 0.1414, 0.6501], ["O", 0.6751, 0.8593, 0.1508], ["O", 0.4633, 0.8888, 0.3812], ["Si", 0.0714, 0.1664, 0.679], ["Si", 0.4443, 0.463, 0.9364], ["O", 0.2753, 0.3594, 0.3768]]}, "structure_after_r2scan": {"lattice_angstrom": [[12.27, 0.222, 0.014], [0.222, 12.322, -0.167], [0.014, -0.167, 13.277]], "sites_fractional": [["Nb", 0.2371, 0.331, 0.2299], ["O", 0.9883, 0.5565, 0.1381], ["Si", 0.2023, 0.4977, 0.0232], ["O", 0.8783, 0.1207, 0.3343], ["O", 0.1297, 0.8336, 0.562], ["Nb", 0.5445, 0.5823, 0.3084], ["Nb", 0.5725, 0.2682, 0.8494], ["O", 0.8254, 0.9805, 0.8239], ["O", 0.296, 0.9802, 0.4492], ["N", 0.2555, 0.1895, 0.1661], ["O", 0.8002, 0.5396, 0.9], ["Si", 0.5195, 0.1866, 0.4378], ["Si", 0.1169, 0.0418, 0.9444], ["O", 0.7685, 0.7998, 0.6322], ["O", 0.9459, 0.6717, 0.9703], ["N", 0.77, 0.2269, 0.6129], ["O", 0.3215, 0.9786, 0.2567], ["O", 0.6578, 0.3684, 0.9031], ["O", 0.0327, 0.012, 0.4342], ["Nb", 0.535, 0.3919, 0.1698], ["O", 0.1579, 0.2416, 0.744], ["N", 0.525, 0.1546, 0.561], ["Nb", 0.2089, 0.0538, 0.1819], ["Si", 0.776, 0.3501, 0.138], ["O", 0.4375, 0.3806, 0.8445], ["O", 0.9089, 0.3185, 0.8138], ["O", 0.1006, 0.4961, 0.6071], ["O", 0.8601, 0.4463, 0.6273], ["O", 0.0963, 0.4228, 0.9879], ["O", 0.9687, 0.6992, 0.6271], ["Si", 0.9306, 0.8133, 0.2005], ["Si", 0.4518, 0.2277, 0.6508], ["O", 0.691, 0.8532, 0.4428], ["O", 0.0799, 0.0762, 0.2578], ["O", 0.1551, 0.7067, 0.7172], ["Si", 0.8768, 0.7708, 0.6947], ["Nb", 0.1568, 0.9734, 0.5114], ["O", 0.6201, 0.4515, 0.2967], ["Si", 0.9564, 0.9772, 0.8001], ["N", 0.6651, 0.1369, 0.8063], ["N", 0.8325, 0.1544, 0.9468], ["N", 0.9339, 0.9147, 0.2732], ["Si", 0.9791, 0.0275, 0.3234], ["Nb", 0.1185, 0.5547, 0.7226], ["O", 0.8205, 0.318, 0.2528], ["O", 0.8438, 0.7108, 0.7968], ["Nb", 0.883, 0.3174, 0.6691], ["Si", 0.7476, 0.0669, 0.8899], ["Si", 0.7008, 0.7416, 0.1507], ["Si", 0.5608, 0.817, 0.4454], ["O", 0.9924, 0.5498, 0.8077], ["Nb", 0.9337, 0.2513, 0.9396], ["N", 0.667, 0.015, 0.982], ["O", 0.636, 0.6862, 0.2382], ["Si", 0.6632, 0.9946, 0.1116], ["Si", 0.3961, 0.3882, 0.3675], ["Nb", 0.031, 0.4083, 0.1226], ["O", 0.1638, 0.0004, 0.0543], ["Si", 0.3887, 0.9888, 0.3629], ["O", 0.542, 0.6922, 0.418], ["N", 0.2129, 0.4421, 0.1381], ["O", 0.0741, 0.3337, 0.2372], ["O", 0.5573, 0.8445, 0.5692], ["O", 0.7103, 0.9988, 0.602], ["N", 0.8981, 0.3395, 0.0698], ["O", 0.0308, 0.7644, 0.1336], ["O", 0.15, 0.622, 0.0258], ["N", 0.401, 0.1641, 0.7531], ["O", 0.4682, 0.3096, 0.4385], ["N", 0.7028, 0.4605, 0.0996], ["O", 0.2851, 0.2527, 0.9062], ["O", 0.3143, 0.507, 0.9635], ["O", 0.4336, 0.996, 0.9448], ["Si", 0.5318, 0.0592, 0.9962], ["N", 0.1563, 0.0661, 0.615], ["O", 0.445, 0.1056, 0.3709], ["Si", 0.0685, 0.7829, 0.6562], ["O", 0.0092, 0.2409, 0.6138], ["O", 0.5265, 0.5519, 0.9385], ["O", 0.0641, 0.1658, 0.9644], ["O", 0.9942, 0.0935, 0.7546], ["O", 0.4821, 0.5449, 0.1829], ["O", 0.355, 0.32, 0.6417], ["O", 0.668, 0.2694, 0.1538], ["O", 0.4742, 0.3845, 0.0393], ["O", 0.5362, 0.043, 0.1189], ["O", 0.6396, 0.1858, 0.3767], ["O", 0.5076, 0.1829, 0.9572], ["O", 0.2261, 0.4614, 0.783], ["Nb", 0.7517, 0.1838, 0.2799], ["Si", 0.0276, 0.6537, 0.0634], ["O", 0.7386, 0.066, 0.1871], ["N", 0.4193, 0.3416, 0.2436], ["O", 0.8314, 0.7372, 0.1786], ["N", 0.9744, 0.8688, 0.7192], ["Nb", 0.2841, 0.3156, 0.776], ["O", 0.0195, 0.9634, 0.9072], ["Si", 0.8968, 0.6175, 0.867], ["Nb", 0.3443, 0.1069, 0.8747], ["Si", 0.6875, 0.8761, 0.5666], ["Nb", 0.676, 0.5365, 0.9839], ["N", 0.2171, 0.0395, 0.8587], ["O", 0.4255, 0.514, 0.3811], ["O", 0.6858, 0.6796, 0.0421], ["O", 0.563, 0.284, 0.7025], ["Nb", 0.6666, 0.1405, 0.6529], ["O", 0.6718, 0.8699, 0.1415], ["O", 0.4804, 0.893, 0.3774], ["Si", 0.0802, 0.1572, 0.6823], ["Si", 0.4365, 0.4594, 0.9453], ["O", 0.2653, 0.3677, 0.3706]]}, "run_times": ["r²SCAN and HSE06 on the channel's crystal in our DFT code (4 atoms): 11 s on 16 vCPUs (Intel Xeon).", "melt, quench and vibrations of the glass with PET-MAD, 6 runs (111 atoms): 1,052 to 2,644 s each on 4 vCPUs (AMD EPYC, Intel Xeon).", "r²SCAN relaxation of the glass in our DFT code, 6 runs (111 atoms): 188 to 698 s each on 16 vCPUs (AMD EPYC).", "levels of the glass in our DFT code, once with HSE06 and twice with dielectric-dependent PBE0, 6 runs (111 atoms): 223 to 380 s each on 16 vCPUs (AMD EPYC).", "melt and quench of the insulator on the channel with PET-MAD, 10 runs (296 atoms): 848 to 4,477 s each on 16 vCPUs (AMD EPYC, Intel Xeon).", "r²SCAN relaxation of the stack in our DFT code, 10 runs (386 atoms): 405 to 995 s each on 16 vCPUs (AMD EPYC, Intel Xeon)."]}